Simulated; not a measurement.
{"step": "H2* → 2 H*", "covered_by": "CO*, 8 in the cell, or 7.1 a nm²", "face": "Mo(110)", "about": "Part of a network of reactions for the thermal atomic layer deposition of Mo on itself. The slab was cut from the crystal at rev-vdW-DF2's lattice (a = 3.149 Å), and is 6.7 Å thick, with its lowest 50% of atoms held. In rev-vdW-DF2's tests of this slab with Cl, CO and an adatom, a finer k-mesh than the energies' moved an energy of adsorption by up to 0.03 eV (1.5%), a wider cell (where the site was the same) by 0.02 eV (0.8%), and more held layers by 0.02 eV (0.9%), where the percentages are of those energies' mean size. ", "method": "Plane-wave PAW DFT in our DFT code. rev-vdW-DF2 made the structures and vibrations, from starts that learned potentials proposed, and r²SCAN+rVV10, optB88-vdW and RPBE are single points on those structures. optB88-vdW is close kin to rev-vdW-DF2, so their agreement shows little. RPBE has no dispersion, so it binds large fragments too weakly, to the slab and to each other. A star marks what is adsorbed. Energies are electronic, with no zero-point energy unless they say so. PET-MAD ran with D3 dispersion. The slab is Mo64, with its lowest 32 atoms held, in a cell of 1.12 nm² by 22.5 Å, with a dipole correction. Its k-mesh is 2×2 shifted for structures and 3×3 for energies, which are extrapolated from a Gaussian smearing of 0.2 eV. Each energy had a search for lower electronic states. rev-vdW-DF2's also tested for a magnet, and the other methods have spin only where it found one. In a bond or a structure the slab's atoms are marked (s) and the layer's (l), and z is from the slab's highest atom under the layer alone. Atoms count as bonded within 1.22 times the sum of their covalent radii plus 0.1 Å, and hollows of different stacking aren't told apart. Wavenumbers are with the slab held still, so by the reduced mass the stretch of a bond to one of its atoms is too low, by up to about half where that atom is much the lighter. The layer is held still too, so the stretch of a heavy atom's bond to one of its light atoms can be several times too low. The layer's copies are spectators, and whatever the equation names is added to them. Every structure has that same count, which stay whole on the slab but are arranged anew, and its energy is taken against the layer alone, as its own search arranged it, which needn't be the lowest way. What is added can squeeze the spectators into the rest of a small cell, which can cost more than on a wide face at this coverage. Only a metal atom that is added, bare or in a complex, may bond to spectators, and not if one of its ligands is their like. Any other bond to one counts as another species, and so as another step. Whether such a layer would form, or last at a process's temperature, isn't tested here. Each reactant and product is at its lowest found, in a cell of its own with the whole layer. But H2* was sought by landing the free molecule, so a lower form may lie behind a barrier. A path may pass through such a form, and the values still count from the given one.", "the_layer_alone_in_rev-vdW-DF2": {"copies_by_their_bonds": {"C to 3 Mo": 8}}, "search": "The learned potential PET-MAD began 18 scans and 40 guesses with the bonds half made, tried tops in 64 further arrangements of the spectators, and refined the lowest. DFT tried 3 of its lowest paths, and a lower one may exist. Moves between sites, of the spectators too, are taken to be faster than the step.", "known_errors": ["Against 15 barriers of small molecules on Ru, Rh, Ir and NiAl, derived from measurements (three are those of functionals that match molecular beams, one of them RPBE), the mean absolute error was 0.41 eV (46% of the mean size) in rev-vdW-DF2, 0.50 (55%) in r²SCAN+rVV10, 0.35 (39%) in optB88-vdW and 0.16 (18%) in RPBE. On average rev-vdW-DF2 put the 7 from the gas 0.56 eV (77%) too low, the 5 splittings on the surface 0.29 eV (31%) too low and the 3 recombinations 0.28 eV (22%) too high. In rev-vdW-DF2, 29 differences between them of over 0.2 eV (0.87 on average) were 58% off, and 86% had the right sign. So rev-vdW-DF2 missed our pass mark (0.2 eV and 25%, with differences under 50% off and 85% right in sign). RPBE met it. Trends between faces are barely tested. No measured case had a halogen, a precursor or a large ligand, or was on Mo or a silicide.", "That check is of clean faces. Among spectators only two values were checked, water's binding among O on Ru and CO's barrier to burning among O on Rh (with 0.44 of a layer, against the measured 0.5), and the mean absolute error was 0.18 eV (20% of the mean size) in rev-vdW-DF2, 0.33 (37%) in r²SCAN+rVV10, 0.18 (21%) in optB88-vdW and 0.27 (30%) in RPBE. These are too few for a pass.", "A lower arrangement may exist. A fragment that is no step's reactant has seldom had such a start.", "Of 161 random states and tops on covered faces, a search twice as long from another seed found one lower by over 0.1 eV for 29 (18%), by 1.12 eV at most, and only a higher one for 25. It found one for 1 of the 2 that had none.", "In 14 random cases with no spin in the narrower cells, VASP's r²SCAN+rVV10 gave the saddles' heights over their two ends within 0.008 eV of this program's on average (1.0% of their mean size), and 0.04 eV at worst."], "outcome": "The top is a saddle that was converged on DFT's forces, with a negative curvature along its mode. DFT relaxations from its two sides gave the structures before and after it. Those could stop at 0.05 eV/Å, so either may be a shelf and no true minimum.", "top_above_the_reactants_eV": {"covered": {"rev-vdW-DF2": 0.14, "r²SCAN+rVV10": 0.15, "optB88-vdW": 0.16, "RPBE": 0.13, "range": "0.03 eV, 21% of their mean size (0.02 eV without RPBE)"}, "clean": {"rev-vdW-DF2": 0.07, "r²SCAN+rVV10": 0.05, "optB88-vdW": 0.09, "RPBE": 0.07}}, "top_above_the_free_molecule_eV": {"covered": {"rev-vdW-DF2": -0.08, "r²SCAN+rVV10": -0.18, "optB88-vdW": -0.14, "RPBE": 0.06, "range": "0.24 eV, 209% of their mean size (0.10 eV without RPBE)", "signs": "differ, but only by RPBE's"}, "clean": {"rev-vdW-DF2": -0.33, "r²SCAN+rVV10": -0.45, "optB88-vdW": -0.27, "RPBE": -0.14}}, "top_above_the_products_eV": {"covered": {"rev-vdW-DF2": 0.99, "r²SCAN+rVV10": 1.12, "optB88-vdW": 0.95, "RPBE": 0.91, "range": "0.21 eV, 21% of their mean size (0.17 eV without RPBE)"}, "clean": {"rev-vdW-DF2": 1.08, "r²SCAN+rVV10": 1.18, "optB88-vdW": 1.08, "RPBE": 1.02}}, "reaction_energy_eV": {"covered": {"rev-vdW-DF2": -0.85, "r²SCAN+rVV10": -0.97, "optB88-vdW": -0.79, "RPBE": -0.78, "range": "0.19 eV, 22% of their mean size (0.18 eV without RPBE)", "signs": "agree"}, "clean": {"rev-vdW-DF2": -1.01, "r²SCAN+rVV10": -1.13, "optB88-vdW": -0.99, "RPBE": -0.95}}, "rise_of_the_top_from_the_clean_face_eV": {"rev-vdW-DF2": 0.25, "r²SCAN+rVV10": 0.27, "optB88-vdW": 0.13, "RPBE": 0.19, "range": "0.14 eV, 67% of their mean size (0.14 eV without RPBE)", "signs": "agree"}, "entrance": "PET-MAD pressed the molecule through the layer onto the slab and lifted it off in several ways, and DFT relaxed only the highest point of the lowest one or two, with the height of its centre held and springs that keep its bonds from stretching far, which can raise it. A point whose layer then moved by over 0.8 Å is passed over, so the easiest way in may be lower. It lay 3.3 Å from the slab, and at 0.06 eV against the free molecule in rev-vdW-DF2. So no clear barrier over the gas was seen, but the potential may hide one further in. The layer moved by up to 0.8 Å in that relaxation, so a point further in may lie higher.", "rates": {"about": "By transition-state theory, at kT/h over the highest in free energy of the top and the two sides, with no tunnelling, diffusion or count of equivalent paths. Where two fragments meet, a constant is per site, and is to be multiplied by both coverages. The adsorbate's atoms vibrate harmonically on a rigid slab, with imaginary modes and those under 50 cm⁻¹ raised to that, which understates the entropy of what is loosely bound. They leave out the layer's own vibrations and the entropy of its arrangements.", "°C": [200, 300, 400], "forward": {"rev-vdW-DF2_zero_point_change_to_the_top_eV": -0.1, "rev-vdW-DF2_prefactor_over_the_top_at_300_°C_per_s": "7.9e+12", "log10_rate_constant_per_s": {"rev-vdW-DF2": [12.4, 12.5, 12.6], "r²SCAN+rVV10": [12.3, 12.4, 12.5], "optB88-vdW": [12.2, 12.3, 12.5], "RPBE": [12.6, 12.7, 12.7], "range": [0.4, 0.4, 0.2], "range_without_RPBE": [0.2, 0.2, 0.1]}}, "backward": {"rev-vdW-DF2_zero_point_change_to_the_top_eV": -0.08, "rev-vdW-DF2_prefactor_over_the_top_at_300_°C_per_s": "2.9e+13", "log10_rate_constant_per_s": {"rev-vdW-DF2": [3.7, 5.5, 6.7], "r²SCAN+rVV10": [2.3, 4.3, 5.8], "optB88-vdW": [4.0, 5.8, 7.0], "RPBE": [4.5, 6.2, 7.3], "range": [2.2, 1.9, 1.5], "range_without_RPBE": [1.7, 1.5, 1.2]}}, "from_the_gas": {"about": "Of an ideal gas that is trapped at every collision, and then either leaves or takes this step, on 15 sites a nm². It assumes a free way to where the path begins, which may be a ready hole in the layer, so the real chance may be orders of magnitude lower.", "collisions_per_site_and_s_at_10_Pa": [57000.0, 52000.0, 48000.0], "log10_chance_per_collision_if_the_way_in_is_free": {"rev-vdW-DF2": [-0.6, -0.7, -0.8], "r²SCAN+rVV10": [-0.1, -0.2, -0.3], "optB88-vdW": [-0.3, -0.4, -0.5], "RPBE": [-1.9, -1.8, -1.8], "range": [1.8, 1.6, 1.5], "range_without_RPBE": [0.5, 0.5, 0.5]}}}, "in_rev-vdW-DF2": {"apart": {"H2*": "H to 1 Mo (×2)", "H*": "H to 3 Mo"}, "along_the_path": {"before": {"eV_against_the_top_on_the_structures_mesh": -0.1, "parting_H1–H2_Å": 0.84, "bonded": "H to 1 Mo (×2)"}, "top": {"eV_against_the_top_on_the_structures_mesh": 0.0, "parting_H1–H2_Å": 1.09, "bonded": "H to 1 Mo (×2)"}, "after": {"eV_against_the_top_on_the_structures_mesh": -0.98, "parting_H1–H2_Å": 2.72, "bonded": "H to 3 Mo (×2)"}}, "at_the_top": {"bonds_to_the_slab_Å": {"H1–Mo(s)": [1.83], "H2–Mo(s)": [1.8]}, "bader_charge_e": -0.29, "bader_charges_e": {"H1": -0.14, "H2": -0.15}, "work_function_eV": {"the_layer_alone": 6.35, "with_it": 6.17}, "wavenumbers_cm-1": "863i 268 410 505 1573 1698", "to_the_nearest_spectators_Å": ["H1–C(l) 2.67", "H2–O(l) 3.11", "H2–C(l) 3.20"], "structure_Å": "H1 0.00 0.00 1.43; H2 1.03 -0.32 1.62; Mo(s) 0.98 0.18 -0.11; C(l) -2.52 0.82 1.71; O(l) 1.40 -3.30 2.43; C(l) 3.30 1.94 1.71"}}, "doubts": ["Some of these results are doubtful; see the notes after them."], "notes_on_the_results": {"doubts": ["On PET-MAD 17 of 40 starts of H2* on the clean face broke up, so it may split as it lands. Its state is only the lowest that stayed whole."]}, "run_times": ["a search for a fragment's layers with the learned potential PET-MAD (104 atoms): 2,762 s on 16 vCPUs (AMD EPYC).", "anneals by molecular dynamics, and relaxations with a learned potential, and not DFT (80 atoms): 121 s on one shared H100.", "relaxations with a learned potential, and not DFT (80 atoms): 1 s on one shared H100.", "rev-vdW-DF2 relaxation of a slab in our DFT code, 4 runs (80 atoms): 62 to 118 s each on 16 vCPUs (AMD EPYC).", "rev-vdW-DF2 single point on a slab in our DFT code, with a search for lower electronic states, 3 runs (80 to 82 atoms): 67 to 631 s each on 16 vCPUs (AMD EPYC, Intel Xeon).", "a search for a fragment's poses with the learned potential PET-MAD (66 atoms): 113 s on 16 vCPUs (AMD EPYC).", "a search for a step's saddles with the learned potential PET-MAD, 2 runs (66 to 82 atoms): 154 to 2,198 s each on 16 vCPUs (AMD EPYC, Intel Xeon).", "a search for a fragment's poses among spectators with the learned potential PET-MAD (82 atoms): 350 s on 16 vCPUs (AMD EPYC).", "rev-vdW-DF2 search for a saddle and its ends in our DFT code, with the learned potential PET-MAD choosing the steps (82 atoms): 819 s on 16 vCPUs (AMD EPYC).", "r²SCAN+rVV10 single point on a slab in our DFT code, with a search for lower electronic states, 2 runs (80 to 82 atoms): 118 to 130 s each on 16 vCPUs (AMD EPYC).", "optB88-vdW single point on a slab in our DFT code, with a search for lower electronic states, 2 runs (80 to 82 atoms): 43 to 120 s each on 16 vCPUs (AMD EPYC, Intel Xeon).", "RPBE single point on a slab in our DFT code, with a search for lower electronic states, 2 runs (80 to 82 atoms): 37 to 59 s each on 16 vCPUs (AMD EPYC).", "rev-vdW-DF2 force constants of an adsorbate by finite differences in our DFT code (82 atoms): 219 s on 16 vCPUs (Intel Xeon)."]}